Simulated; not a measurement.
{"formula": "Sr6MgAl2", "space_group": "Immm", "property": "Bader charges", "method": {"name": "r²SCAN, with Bader's analysis of the density", "program": "our DFT code", "known_error": "In our tests on over 100 crystals, our DFT code's and VASP's mean charges of an element differed by 0.01 e in the median, and by about 0.3 e at most, in perchlorates, where our DFT code's match a calculation with all the electrons."}, "notes": ["Sites are numbered by element in the order of the structure's list, and are given only where an element's atoms differ by 0.05 e or more.", "A Bader charge is not an oxidation state: in a salt it's usually smaller, and in an alloy it also counts how the atoms share the space.", "Our own script averages the atoms' charges, and gives any maximum of the density on a bond between two like atoms of a non-metal or metalloid to those atoms."], "caution": "Some of these results are doubtful; see the notes after them.", "values": {"mean_charges_e": null}, "structure": {"cell": {"a": 10.879, "b": 11.141, "c": 12.302}, "sites": [["Sr", "8l", 0, 0.306, 0.3212], ["Sr", "8m", 0.2029, 0, 0.2401], ["Sr", "8n", 0.1874, 0.2802, 0], ["Mg", "2a", 0, 0, 0], ["Mg", "2c", 0.5, 0.5, 0], ["Al", "4e", 0.3693, 0, 0], ["Al", "4j", 0.5, 0, 0.3934]], "relaxed_in": "r²SCAN", "starting_structure": "a calculated one from the Alexandria database"}, "ground_state": {"method": "r²SCAN", "program": "our DFT code", "energy_above_hull_meV_per_atom": 45, "magnetic_order": "ferromagnetic"}, "notes_on_the_results": {"notes": ["A run for this analysis departs from the ground state's: a moment differs by 1.61 μB. So one of the two isn't converged, or they are in different states. For that reason its figures, which follow, don't count as the crystal's values.", "Bader charges, in e, as each element's mean: Sr +0.98, Mg −1.92 and Al −1.98.", "Where an element's atoms differ, their charges by site are: Sr1 +1.08, Sr2 +0.71, Sr3 +1.14, Mg1 −1.64 and Mg2 −2.19.", "The atoms' regions have mean volumes, in Å³, of: Sr 31.9, Mg 73.8 and Al 53.9.", "The remaining notes are on the crystal's structure and ground state.", "DFT often gives a metal weak moments that the real one lacks, so this one's may not be real."]}, "run_times": {"this_property": ["Our DFT code, r²SCAN single point with Bader charges (18 atoms, 5×5×5 k-mesh, spin-polarised): 10 min on 16 vCPUs (AMD EPYC)."]}}